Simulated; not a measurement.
{"material": "amorphous Zr₀.₈Al₀.₂O₁.₃₈N₀.₃₅ on Ge", "family": "amorphous insulators on silicon, germanium and other cubic channels", "design": {"channel": "Ge", "host": "Zr", "guest": "Al", "share": 0.2, "nitrogen": 0.2}, "what": "one periodic stack of amorphous Zr₀.₈Al₀.₂O₁.₃₈N₀.₃₅ and Ge(001), with two interfaces", "formula": "Al10Zr40Ge88N20O81", "method": "A stack is periodic, with two abrupt interfaces on Ge(001), and has no native oxide, interlayer, hydrogen or fixed charge. The insulator has just enough extra anions to take the electrons of the faces' cut bonds. The insulator was melted and quenched between the faces by the learned potential PET-MAD, with every mass set to 25 u, under restraints that keep the channel whole, its back bonds free of anions, the anions apart and the film unpolarised. Then r²SCAN relaxed it for up to about eight steps at one k-point, with the channel's inner planes held, and lined up the two sides by the potentials at their atoms. The insulator's edges are medians over 6 cells of the glass alone, which PET-MAD quenched and r²SCAN relaxed. They are from PBE0 with 1/ε∞ of exact exchange, in one snapshot of PET-MAD's zero-point and 300 K vibrations. The channel's edges are HSE06's at r²SCAN's lattice, with the valence edge raised as spin–orbit coupling raises r²SCAN's. The code is our DFT code, but for the channel's lattice and spin–orbit shift and the glass's ε∞, which are VASP's.", "check_against_measurements": {"summary": "This method failed its check, against internal photoemission from one group on 12 channels and photoemission from seven groups on silicon. Between channels, a change in the insulator's conduction edge over the channel's valence edge was 0.68 eV off (root mean square), where 0.5 was allowed and predicting no change gives 0.70. A change of insulator was 0.69 eV off for electrons, against 0.64, and 0.87 for holes, against 0.92. Without silica, both were about twice as far off as predicting no change. Against internal photoemission, the conduction edges of insulators other than silica lay 0.5 eV too low on silicon, on average, and 0.5 eV too high on germanium. Barriers for holes were 0.7 eV too high on average, and Al₂O₃'s and HfO₂'s on silicon 0.9 to 2.3 eV too high. Nine of the alloy channels weren't compared, SiGe among them. The channel's gap, which the barrier for electrons subtracts, is unchecked, as are the density, the permittivity and the bonds.", "properties": {}}, "caveats": ["The potential feels no long-range field, and it sets where the ions near the interface end up, and so the interface's dipole. Melting eight pairs again in r²SCAN moved their mean barriers by up to 0.7 eV, and the standard errors leave that out.", "A stack has a gap if r²SCAN gives it over 0.3 eV at its one k-point. The others are averaged in, and the mean is unsound if they are the majority.", "By our own rule, a cell is partly crystallised if its cations' strongest Bragg peak is over half a perfect crystal's. Glassy ones have 0.15 to 0.4 of it, and some lie between.", "The hybrid's gaps of these glasses can miss those of real films by about 2 eV either way. Silica's is 9.9 eV against a measured 8.9 (Afanas'ev and Stesmans, 2000)."], "this_stack": {"electron_barrier_ev": 1.751, "hole_barrier_ev": 2.053, "r2scan_gap_at_one_k_point_ev": 0.316}, "mean_of_all_stacks": {"electron_barrier_ev": 1.88, "hole_barrier_ev": 1.919, "percent_with_a_gap": 80.0}, "partly_crystallised": false, "strongest_bragg_peak_of_the_cations": 0.246, "mean_atom_of_the_channel_faces": {"bonds_to_insulator_anions": 1.875, "bonds_to_insulator_cations": 0.125, "bonds_along_the_face": 0.125, "share_with_under_four_bonds": 0.0}, "largest_force_left_ev_angstrom": 0.086, "quench_ps": 13.8, "structure_from_learned_potential": {"lattice_angstrom": [[11.361, 0.0, 0.0], [0.0, 11.361, 0.0], [0.0, 0.0, 32.602]], "sites_fractional": [["Ge", 0.0046, 0.0021, 0.4266], ["Ge", 0.1862, 0.2138, 0.441], ["Ge", 0.0313, 0.5543, 0.433], ["Ge", 0.1983, 0.7305, 0.4376], ["Ge", 0.5416, 0.0325, 0.4382], ["Ge", 0.7511, 0.238, 0.4312], ["Ge", 0.5009, 0.4921, 0.4515], ["Ge", 0.7981, 0.8017, 0.4327], ["Ge", 0.1172, 0.378, 0.3938], ["Ge", 0.3752, 0.1352, 0.399], ["Ge", 0.1263, 0.8708, 0.3858], ["Ge", 0.3756, 0.6277, 0.4028], ["Ge", 0.6176, 0.3779, 0.3962], ["Ge", 0.8793, 0.129, 0.3854], ["Ge", 0.6318, 0.8852, 0.3927], ["Ge", 0.8787, 0.6387, 0.3895], ["Ge", 0.0025, 0.257, 0.3462], ["Ge", 0.2591, 0.0057, 0.3505], ["Ge", 0.0007, 0.7516, 0.3443], ["Ge", 0.2572, 0.5012, 0.3526], ["Ge", 0.4969, 0.2535, 0.3505], ["Ge", 0.7518, 0.0015, 0.3464], ["Ge", 0.4992, 0.7499, 0.3531], ["Ge", 0.747, 0.5016, 0.3514], ["Ge", 0.125, 0.125, 0.3049], ["Ge", 0.375, 0.375, 0.3049], ["Ge", 0.125, 0.625, 0.3049], ["Ge", 0.375, 0.875, 0.3049], ["Ge", 0.625, 0.125, 0.3049], ["Ge", 0.875, 0.375, 0.3049], ["Ge", 0.625, 0.625, 0.3049], ["Ge", 0.875, 0.875, 0.3049], ["Ge", 0.0, 0.0, 0.2614], ["Ge", 0.25, 0.25, 0.2614], ["Ge", 0.0, 0.5, 0.2614], ["Ge", 0.25, 0.75, 0.2614], ["Ge", 0.5, 0.0, 0.2614], ["Ge", 0.75, 0.25, 0.2614], ["Ge", 0.5, 0.5, 0.2614], ["Ge", 0.75, 0.75, 0.2614], ["Ge", 0.125, 0.375, 0.2178], ["Ge", 0.375, 0.125, 0.2178], ["Ge", 0.125, 0.875, 0.2178], ["Ge", 0.375, 0.625, 0.2178], ["Ge", 0.625, 0.375, 0.2178], ["Ge", 0.875, 0.125, 0.2178], ["Ge", 0.625, 0.875, 0.2178], ["Ge", 0.875, 0.625, 0.2178], ["Ge", 0.0, 0.25, 0.1742], ["Ge", 0.25, 0.0, 0.1742], ["Ge", 0.0, 0.75, 0.1742], ["Ge", 0.25, 0.5, 0.1742], ["Ge", 0.5, 0.25, 0.1742], ["Ge", 0.75, 0.0, 0.1742], ["Ge", 0.5, 0.75, 0.1742], ["Ge", 0.75, 0.5, 0.1742], ["Ge", 0.125, 0.125, 0.1307], ["Ge", 0.375, 0.375, 0.1307], ["Ge", 0.125, 0.625, 0.1307], ["Ge", 0.375, 0.875, 0.1307], ["Ge", 0.625, 0.125, 0.1307], ["Ge", 0.875, 0.375, 0.1307], ["Ge", 0.625, 0.625, 0.1307], ["Ge", 0.875, 0.875, 0.1307], ["Ge", 0.0045, 0.9982, 0.0848], ["Ge", 0.2543, 0.2453, 0.084], ["Ge", 0.0013, 0.5032, 0.0867], ["Ge", 0.2488, 0.7537, 0.0882], ["Ge", 0.5031, 0.9972, 0.0862], ["Ge", 0.7476, 0.2519, 0.0848], ["Ge", 0.5071, 0.4929, 0.086], ["Ge", 0.7585, 0.7453, 0.0842], ["Ge", 0.1223, 0.3744, 0.044], ["Ge", 0.3868, 0.121, 0.0384], ["Ge", 0.1495, 0.8916, 0.0406], ["Ge", 0.3748, 0.6213, 0.0501], ["Ge", 0.6339, 0.3817, 0.0359], ["Ge", 0.8747, 0.1244, 0.0431], ["Ge", 0.6272, 0.8693, 0.0429], ["Ge", 0.9007, 0.6366, 0.0378], ["Ge", 0.9762, 0.274, 0.0013], ["Ge", 0.3015, 0.9808, 0.9873], ["Ge", 0.0676, 0.7428, 0.9942], ["Ge", 0.2421, 0.511, 0.004], ["Ge", 0.5291, 0.223, 0.9912], ["Ge", 0.7374, 0.0092, 0.0005], ["Ge", 0.483, 0.7519, 0.0038], ["Ge", 0.7891, 0.4963, 0.9952], ["O", 0.8747, 0.6397, 0.8605], ["Zr", 0.9603, 0.491, 0.8422], ["O", 0.8612, 0.6671, 0.6491], ["O", 0.273, 0.5566, 0.6583], ["O", 0.7729, 0.5089, 0.7088], ["O", 0.2906, 0.9948, 0.5323], ["N", 0.3772, 0.399, 0.5822], ["Zr", 0.4053, 0.392, 0.9112], ["O", 0.0554, 0.3803, 0.786], ["N", 0.1079, 0.6114, 0.6068], ["Zr", 0.3551, 0.9807, 0.6252], ["Zr", 0.7519, 0.1716, 0.7621], ["Zr", 0.4057, 0.8434, 0.7785], ["O", 0.6592, 0.128, 0.7102], ["Zr", 0.1254, 0.2174, 0.9059], ["O", 0.3727, 0.5677, 0.8933], ["Zr", 0.9752, 0.3513, 0.5112], ["Zr", 0.7379, 0.1777, 0.5182], ["Zr", 0.0555, 0.2085, 0.7683], ["O", 0.0419, 0.8506, 0.8547], ["O", 0.1509, 0.3119, 0.4836], ["O", 0.4142, 0.0768, 0.8546], ["O", 0.9034, 0.4598, 0.6279], ["Zr", 0.4779, 0.5782, 0.8407], ["Zr", 0.2714, 0.6989, 0.6141], ["O", 0.6559, 0.2691, 0.8497], ["O", 0.1035, 0.3496, 0.5585], ["O", 0.3783, 0.8206, 0.6544], ["O", 0.3974, 0.708, 0.7362], ["O", 0.671, 0.5265, 0.8323], ["O", 0.8815, 0.3785, 0.9767], ["O", 0.3714, 0.2222, 0.5278], ["O", 0.2607, 0.8848, 0.8134], ["Zr", 0.7893, 0.8355, 0.6494], ["O", 0.9453, 0.516, 0.4785], ["O", 0.2776, 0.2885, 0.888], ["Zr", 0.2209, 0.3791, 0.8291], ["O", 0.4705, 0.2253, 0.937], ["O", 0.8972, 0.5296, 0.7847], ["O", 0.36, 0.6825, 0.8147], ["Zr", 0.6928, 0.8681, 0.7463], ["Zr", 0.2817, 0.3721, 0.5318], ["O", 0.8907, 0.7091, 0.5422], ["O", 0.5874, 0.0231, 0.8988], ["O", 0.3199, 0.4391, 0.9622], ["N", 0.1185, 0.0744, 0.4587], ["Zr", 0.7306, 0.404, 0.5951], ["O", 0.2621, 0.4927, 0.7572], ["O", 0.7332, 0.714, 0.7783], ["O", 0.6681, 0.808, 0.5999], ["Zr", 0.5457, 0.6972, 0.5723], ["O", 0.6023, 0.6831, 0.8825], ["O", 0.5212, 0.5124, 0.7768], ["Zr", 0.524, 0.319, 0.7958], ["Zr", 0.9821, 0.2812, 0.6071], ["N", 0.4526, 0.9682, 0.4772], ["Zr", 0.3241, 0.6836, 0.9386], ["Zr", 0.4747, 0.1061, 0.7266], ["O", 0.5588, 0.1038, 0.5391], ["Zr", 0.1717, 0.7317, 0.8294], ["O", 0.1365, 0.1861, 0.7164], ["N", 0.4958, 0.6473, 0.9621], ["N", 0.6522, 0.1351, 0.4586], ["O", 0.3888, 0.4468, 0.486], ["Al", 0.4375, 0.0855, 0.9092], ["Al", 0.128, 0.5052, 0.6509], ["O", 0.7875, 0.946, 0.9547], ["O", 0.8362, 0.3785, 0.8733], ["O", 0.5828, 0.4546, 0.9072], ["O", 0.7618, 0.9994, 0.5408], ["O", 0.6785, 0.573, 0.5662], ["O", 0.5294, 0.7349, 0.5139], ["O", 0.7537, 0.998, 0.7867], ["N", 0.6554, 0.3095, 0.5511], ["O", 0.0661, 0.3431, 0.868], ["Zr", 0.7348, 0.7271, 0.8442], ["O", 0.6389, 0.1167, 0.9787], ["Zr", 0.4995, 0.2595, 0.5788], ["O", 0.0351, 0.5317, 0.696], ["O", 0.0493, 0.2096, 0.9595], ["O", 0.3489, 0.6936, 0.5603], ["O", 0.7332, 0.0091, 0.6308], ["O", 0.7618, 0.8998, 0.8632], ["Zr", 0.7745, 0.5818, 0.5096], ["O", 0.0633, 0.0385, 0.7919], ["O", 0.1161, 0.7155, 0.7711], ["O", 0.6376, 0.5238, 0.4765], ["Al", 0.7405, 0.9949, 0.9078], ["N", 0.127, 0.5536, 0.831], ["O", 0.1194, 0.3501, 0.6436], ["O", 0.8042, 0.2635, 0.6318], ["N", 0.0353, 0.9609, 0.5376], ["O", 0.8345, 0.1028, 0.8836], ["O", 0.8769, 0.4746, 0.5507], ["O", 0.58, 0.3746, 0.6255], ["O", 0.8919, 0.1845, 0.7247], ["Zr", 0.2143, 0.2025, 0.6645], ["O", 0.2472, 0.7771, 0.8915], ["N", 0.1726, 0.6316, 0.9735], ["Zr", 0.4217, 0.45, 0.6452], ["Zr", 0.7283, 0.5236, 0.7658], ["Zr", 0.1487, 0.9144, 0.908], ["Al", 0.4162, 0.0782, 0.5161], ["Zr", 0.6201, 0.9834, 0.5833], ["O", 0.5751, 0.136, 0.7883], ["O", 0.4651, 0.8889, 0.576], ["Zr", 0.9604, 0.0044, 0.839], ["N", 0.2856, 0.0367, 0.9327], ["O", 0.3701, 0.0258, 0.7696], ["N", 0.5613, 0.8533, 0.8091], ["N", 0.8429, 0.2753, 0.4752], ["O", 0.2203, 0.0921, 0.6136], ["Zr", 0.8288, 0.1219, 0.6682], ["O", 0.9348, 0.8545, 0.6112], ["Zr", 0.0623, 0.9738, 0.5993], ["O", 0.8962, 0.2359, 0.5525], ["N", 0.9908, 0.1197, 0.6346], ["N", 0.9059, 0.9055, 0.4565], ["O", 0.4818, 0.5372, 0.6979], ["Al", 0.8108, 0.2327, 0.8563], ["Zr", 0.2586, 0.0657, 0.82], ["Zr", 0.0941, 0.5473, 0.7598], ["N", 0.4164, 0.4037, 0.8396], ["O", 0.6943, 0.343, 0.7711], ["O", 0.3542, 0.3037, 0.6654], ["N", 0.2207, 0.2253, 0.7991], ["O", 0.8864, 0.1902, 0.8109], ["O", 0.4449, 0.2705, 0.7449], ["O", 0.7653, 0.7438, 0.4821], ["Al", 0.1605, 0.9663, 0.5017], ["O", 0.816, 0.9299, 0.7015], ["O", 0.4733, 0.6325, 0.6259], ["Al", 0.6854, 0.4138, 0.8697], ["O", 0.7498, 0.5732, 0.9506], ["Al", 0.4004, 0.5508, 0.7448], ["O", 0.0533, 0.8428, 0.9511], ["Zr", 0.9409, 0.6249, 0.5937], ["Zr", 0.8841, 0.8792, 0.5213], ["Zr", 0.4951, 0.718, 0.6838], ["O", 0.3544, 0.0675, 0.6806], ["Al", 0.8877, 0.5353, 0.6767], ["O", 0.527, 0.9069, 0.7274], ["Al", 0.6124, 0.6004, 0.9298], ["Zr", 0.5972, 0.008, 0.8331], ["N", 0.3701, 0.8397, 0.9753], ["N", 0.2173, 0.816, 0.4835], ["Zr", 0.3793, 0.8305, 0.5143], ["N", 0.1021, 0.0681, 0.8724], ["O", 0.6654, 0.757, 0.6905], ["O", 0.2043, 0.8658, 0.6091], ["O", 0.4968, 0.0972, 0.6128]]}, "structure_after_r2scan": {"lattice_angstrom": [[11.361, 0.0, 0.0], [0.0, 11.361, 0.0], [0.0, 0.0, 32.602]], "sites_fractional": [["Ge", 0.9999, 0.9971, 0.4285], ["Ge", 0.1805, 0.2081, 0.4427], ["Ge", 0.0286, 0.5484, 0.4345], ["Ge", 0.1916, 0.7254, 0.4396], ["Ge", 0.5363, 0.0239, 0.4402], ["Ge", 0.7463, 0.2296, 0.4333], ["Ge", 0.495, 0.4874, 0.4535], ["Ge", 0.7955, 0.7956, 0.4334], ["Ge", 0.1152, 0.3745, 0.3944], ["Ge", 0.3729, 0.1294, 0.3995], ["Ge", 0.1247, 0.8677, 0.3868], ["Ge", 0.3715, 0.6262, 0.4035], ["Ge", 0.6149, 0.3738, 0.3969], ["Ge", 0.8768, 0.1258, 0.3863], ["Ge", 0.6293, 0.8804, 0.3933], ["Ge", 0.8773, 0.6329, 0.3901], ["Ge", 0.0007, 0.2541, 0.347], ["Ge", 0.2561, 0.0032, 0.3507], ["Ge", 0.9984, 0.7499, 0.3451], ["Ge", 0.2553, 0.4987, 0.3531], ["Ge", 0.4948, 0.2495, 0.351], ["Ge", 0.7493, 0.9985, 0.3472], ["Ge", 0.4968, 0.7468, 0.3532], ["Ge", 0.744, 0.4986, 0.3515], ["Ge", 0.125, 0.125, 0.3049], ["Ge", 0.375, 0.375, 0.3049], ["Ge", 0.125, 0.625, 0.3049], ["Ge", 0.375, 0.875, 0.3049], ["Ge", 0.625, 0.125, 0.3049], ["Ge", 0.875, 0.375, 0.3049], ["Ge", 0.625, 0.625, 0.3049], ["Ge", 0.875, 0.875, 0.3049], ["Ge", 0.0, 0.0, 0.2614], ["Ge", 0.25, 0.25, 0.2614], ["Ge", 0.0, 0.5, 0.2614], ["Ge", 0.25, 0.75, 0.2614], ["Ge", 0.5, 0.0, 0.2614], ["Ge", 0.75, 0.25, 0.2614], ["Ge", 0.5, 0.5, 0.2614], ["Ge", 0.75, 0.75, 0.2614], ["Ge", 0.125, 0.375, 0.2178], ["Ge", 0.375, 0.125, 0.2178], ["Ge", 0.125, 0.875, 0.2178], ["Ge", 0.375, 0.625, 0.2178], ["Ge", 0.625, 0.375, 0.2178], ["Ge", 0.875, 0.125, 0.2178], ["Ge", 0.625, 0.875, 0.2178], ["Ge", 0.875, 0.625, 0.2178], ["Ge", 0.0, 0.25, 0.1742], ["Ge", 0.25, 0.0, 0.1742], ["Ge", 0.0, 0.75, 0.1742], ["Ge", 0.25, 0.5, 0.1742], ["Ge", 0.5, 0.25, 0.1742], ["Ge", 0.75, 0.0, 0.1742], ["Ge", 0.5, 0.75, 0.1742], ["Ge", 0.75, 0.5, 0.1742], ["Ge", 0.125, 0.125, 0.1307], ["Ge", 0.375, 0.375, 0.1307], ["Ge", 0.125, 0.625, 0.1307], ["Ge", 0.375, 0.875, 0.1307], ["Ge", 0.625, 0.125, 0.1307], ["Ge", 0.875, 0.375, 0.1307], ["Ge", 0.625, 0.625, 0.1307], ["Ge", 0.875, 0.875, 0.1307], ["Ge", 0.0029, 0.9982, 0.0859], ["Ge", 0.2532, 0.2445, 0.0852], ["Ge", 0.0002, 0.5027, 0.0878], ["Ge", 0.2478, 0.7538, 0.0891], ["Ge", 0.5012, 0.9971, 0.0869], ["Ge", 0.7446, 0.2517, 0.0854], ["Ge", 0.5055, 0.4933, 0.087], ["Ge", 0.7565, 0.746, 0.0853], ["Ge", 0.121, 0.3729, 0.0458], ["Ge", 0.3774, 0.1144, 0.0393], ["Ge", 0.1404, 0.8856, 0.0415], ["Ge", 0.3733, 0.6213, 0.0512], ["Ge", 0.6258, 0.3779, 0.0362], ["Ge", 0.8715, 0.1222, 0.0443], ["Ge", 0.6223, 0.8667, 0.0439], ["Ge", 0.8944, 0.6327, 0.0394], ["Ge", 0.9725, 0.2727, 0.0045], ["Ge", 0.2872, 0.9737, 0.9894], ["Ge", 0.0598, 0.7333, 0.997], ["Ge", 0.2407, 0.5082, 0.0065], ["Ge", 0.5206, 0.2145, 0.9936], ["Ge", 0.7328, 0.0071, 0.0029], ["Ge", 0.4762, 0.7516, 0.0048], ["Ge", 0.782, 0.4918, 0.9985], ["O", 0.8642, 0.6225, 0.8622], ["Zr", 0.949, 0.4723, 0.844], ["O", 0.8533, 0.6529, 0.6508], ["O", 0.2657, 0.5433, 0.6601], ["O", 0.7649, 0.4919, 0.7099], ["O", 0.2845, 0.9871, 0.5346], ["N", 0.366, 0.3837, 0.5851], ["Zr", 0.3978, 0.382, 0.9136], ["O", 0.0414, 0.365, 0.7887], ["N", 0.1006, 0.5989, 0.6095], ["Zr", 0.3454, 0.9667, 0.6266], ["Zr", 0.7392, 0.1514, 0.7651], ["Zr", 0.3905, 0.8228, 0.7809], ["O", 0.646, 0.1048, 0.7141], ["Zr", 0.1174, 0.2023, 0.9091], ["O", 0.3671, 0.5585, 0.896], ["Zr", 0.9692, 0.3434, 0.5128], ["Zr", 0.7315, 0.1655, 0.5199], ["Zr", 0.0423, 0.194, 0.7701], ["O", 0.0249, 0.8369, 0.8573], ["O", 0.1444, 0.3063, 0.4849], ["O", 0.3947, 0.0593, 0.8578], ["O", 0.897, 0.4467, 0.6287], ["Zr", 0.4657, 0.568, 0.8418], ["Zr", 0.2646, 0.6848, 0.6151], ["O", 0.6407, 0.26, 0.8528], ["O", 0.0955, 0.337, 0.5603], ["O", 0.366, 0.8086, 0.6571], ["O", 0.3843, 0.6892, 0.7381], ["O", 0.6588, 0.5123, 0.8338], ["O", 0.8769, 0.3762, 0.9808], ["O", 0.3661, 0.2144, 0.528], ["O", 0.2418, 0.8669, 0.814], ["Zr", 0.7801, 0.8203, 0.6501], ["O", 0.9416, 0.507, 0.4796], ["O", 0.267, 0.2807, 0.8919], ["Zr", 0.2096, 0.3648, 0.8327], ["O", 0.4576, 0.2123, 0.9403], ["O", 0.8822, 0.5124, 0.7866], ["O", 0.3411, 0.6668, 0.8172], ["Zr", 0.6852, 0.8514, 0.7462], ["Zr", 0.2748, 0.3637, 0.5331], ["O", 0.8841, 0.6998, 0.5436], ["O", 0.569, 0.0079, 0.9024], ["O", 0.3185, 0.4344, 0.9658], ["N", 0.1121, 0.0694, 0.4614], ["Zr", 0.7249, 0.3906, 0.5952], ["O", 0.2502, 0.476, 0.7591], ["O", 0.7199, 0.6984, 0.7792], ["O", 0.6616, 0.7953, 0.6], ["Zr", 0.5384, 0.6827, 0.5734], ["O", 0.5933, 0.6658, 0.8842], ["O", 0.5065, 0.4964, 0.7794], ["Zr", 0.5139, 0.3022, 0.7996], ["Zr", 0.9751, 0.2683, 0.6094], ["N", 0.4482, 0.9583, 0.4794], ["Zr", 0.318, 0.6777, 0.94], ["Zr", 0.4646, 0.0872, 0.7297], ["O", 0.5514, 0.0927, 0.5407], ["Zr", 0.1536, 0.7158, 0.8318], ["O", 0.1293, 0.1737, 0.7193], ["N", 0.4892, 0.6459, 0.9635], ["N", 0.6479, 0.1259, 0.4602], ["O", 0.3834, 0.4432, 0.4883], ["Al", 0.42, 0.0733, 0.9118], ["Al", 0.1214, 0.4909, 0.6529], ["O", 0.777, 0.9392, 0.9573], ["O", 0.8236, 0.3631, 0.8759], ["O", 0.5766, 0.4414, 0.9118], ["O", 0.7556, 0.9882, 0.5431], ["O", 0.6722, 0.5606, 0.5672], ["O", 0.5231, 0.7256, 0.5156], ["O", 0.7431, 0.9752, 0.7891], ["N", 0.6481, 0.2967, 0.5518], ["O", 0.0558, 0.3282, 0.871], ["Zr", 0.7243, 0.7085, 0.8453], ["O", 0.6373, 0.1174, 0.9817], ["Zr", 0.4922, 0.2473, 0.5796], ["O", 0.0259, 0.5166, 0.6975], ["O", 0.0412, 0.2054, 0.9625], ["O", 0.3414, 0.6795, 0.5611], ["O", 0.7211, 0.9953, 0.6331], ["O", 0.74, 0.8812, 0.8667], ["Zr", 0.771, 0.5734, 0.5103], ["O", 0.0509, 0.0257, 0.7945], ["O", 0.0972, 0.6966, 0.7738], ["O", 0.6322, 0.5149, 0.4786], ["Al", 0.723, 0.98, 0.9104], ["N", 0.1153, 0.5368, 0.8343], ["O", 0.1121, 0.3357, 0.6463], ["O", 0.7969, 0.2522, 0.6353], ["N", 0.0271, 0.9514, 0.5396], ["O", 0.8141, 0.0863, 0.8848], ["O", 0.8706, 0.4664, 0.5513], ["O", 0.5726, 0.3619, 0.6255], ["O", 0.8796, 0.1659, 0.7276], ["Zr", 0.211, 0.191, 0.6679], ["O", 0.2329, 0.7683, 0.8941], ["N", 0.1686, 0.6272, 0.9765], ["Zr", 0.4154, 0.4363, 0.6467], ["Zr", 0.7161, 0.5062, 0.7665], ["Zr", 0.13, 0.9026, 0.9105], ["Al", 0.4094, 0.0696, 0.5171], ["Zr", 0.6115, 0.9711, 0.5848], ["O", 0.5666, 0.1176, 0.7933], ["O", 0.4562, 0.8752, 0.5785], ["Zr", 0.9443, 0.9918, 0.8411], ["N", 0.2645, 0.0311, 0.9356], ["O", 0.3591, 0.0075, 0.7726], ["N", 0.5418, 0.8293, 0.814], ["N", 0.8372, 0.2645, 0.4778], ["O", 0.2096, 0.0788, 0.6174], ["Zr", 0.8204, 0.1083, 0.6698], ["O", 0.9284, 0.8394, 0.6131], ["Zr", 0.0545, 0.9602, 0.6014], ["O", 0.8854, 0.2306, 0.5555], ["N", 0.9786, 0.1049, 0.6365], ["N", 0.9002, 0.9007, 0.4579], ["O", 0.4756, 0.5234, 0.6998], ["Al", 0.7939, 0.2184, 0.8587], ["Zr", 0.2445, 0.0472, 0.8205], ["Zr", 0.0821, 0.5294, 0.7612], ["N", 0.4069, 0.3913, 0.8435], ["O", 0.682, 0.3252, 0.7729], ["O", 0.3477, 0.2956, 0.6711], ["N", 0.2056, 0.2103, 0.8033], ["O", 0.8708, 0.1745, 0.8136], ["O", 0.4332, 0.2489, 0.7499], ["O", 0.7615, 0.7355, 0.4826], ["Al", 0.1539, 0.9594, 0.5041], ["O", 0.8078, 0.9116, 0.7028], ["O", 0.4628, 0.6215, 0.6275], ["Al", 0.6741, 0.4034, 0.8723], ["O", 0.7413, 0.5678, 0.9542], ["Al", 0.3889, 0.5321, 0.7455], ["O", 0.0371, 0.8307, 0.9541], ["Zr", 0.935, 0.614, 0.5951], ["Zr", 0.8769, 0.8687, 0.5223], ["Zr", 0.4834, 0.7052, 0.686], ["O", 0.3478, 0.0545, 0.6826], ["Al", 0.8788, 0.5203, 0.6776], ["O", 0.5156, 0.8864, 0.7307], ["Al", 0.604, 0.5896, 0.9323], ["Zr", 0.5815, 0.9833, 0.8366], ["N", 0.3643, 0.8382, 0.9763], ["N", 0.2099, 0.8092, 0.4859], ["Zr", 0.3729, 0.821, 0.5162], ["N", 0.0809, 0.0548, 0.8759], ["O", 0.6545, 0.7428, 0.6907], ["O", 0.1972, 0.8522, 0.6096], ["O", 0.486, 0.0849, 0.6137]]}, "definitions": "The barrier for holes is the channel's valence edge less the insulator's, and that for electrons is the insulator's conduction edge less the channel's. By our own rule, the glass's valence edge passes over one filled level for every 20 anions, which in oxides usually puts it 0.2 to 0.7 eV under the highest, and with nitrogen can put it further. Its conduction edge passes over up to as many empty levels that are spread over fewer than ten atoms.", "run_times": ["r²SCAN and HSE06 on the channel's crystal in our DFT code (8 atoms): 44 s on 16 vCPUs (Intel Xeon).", "melt, quench and vibrations of the glass with PET-MAD, 6 runs (109 atoms): 1,829 to 2,073 s each on 4 vCPUs (AMD EPYC).", "r²SCAN relaxation of the glass in our DFT code, 6 runs (109 atoms): 206 to 485 s each on 16 vCPUs (AMD EPYC, Intel Xeon).", "levels of the glass in our DFT code, once with HSE06 and twice with dielectric-dependent PBE0, 6 runs (109 atoms): 236 to 750 s each on 16 vCPUs (AMD EPYC, Intel Xeon).", "melt and quench of the insulator on the channel with PET-MAD, 10 runs (239 atoms): 1,208 to 2,000 s each on 16 vCPUs (AMD EPYC).", "r²SCAN relaxation of the stack in our DFT code, 10 runs (239 atoms): 218 to 669 s each on 16 vCPUs (AMD EPYC, Intel Xeon)."]}